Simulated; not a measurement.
{"material": "amorphous Zn₇₆Sn₂₄ oxide", "family": "amorphous oxide semiconductors", "design": {"base": "Zn", "second": "Sn", "second_percent": 24, "third": null, "third_percent": 0, "fourth": null, "fourth_percent": 0}, "nominal_atomic_percent": {"O": 55.36, "Sn": 10.71, "Zn": 33.93}, "method": "One cell of this glass, which learned potentials quenched from the melt and DFT then relaxed. One cell's values scatter about the glass's. Springs kept the hot anions from pairing. So fast a quench leaves more disorder than a real glass has, and the composition may really crystallise or unmix. VASP then calculated the cells in r²SCAN+rVV10 at one k-point, without spin. A cell counts as relaxed if no force is over 0.15 eV/Å. A learned potential proposes how the ions follow a strain or a field, and directions in which it slides are pinned. That can leave one cell's modulus a fifth too high. The moduli are Voigt's averages, an upper bound. Neighbours are counted within 1.32 times the cation's usual distance to its three nearest anions, and their means are over the cations. The mean bond length averages each kind of bond's median. The formation energy is from the elements' crystals and molecules, whose runs had their own cutoff and k-meshes, with no correction. The electrons' responses are plain r²SCAN's. ε∞ is from our DFT code, by perturbation theory on a 3×3×3 mesh, with the cells as VASP had relaxed them. The ions' part of κ is VASP's, with Born charges from a finite field at one k-point. The spectrum is VASP's, of independent electrons on a 3×3×3 mesh, with the empty bands raised by HSE06's shift. Tauc's line is fitted where α is 30,000 to 200,000 per cm, and no gap is given where it ends well below the cells' lowest transitions. The index is at 633 nm, from our DFT code's ε∞, with that spectrum's dispersion.", "check_against_measurements": {"summary": "Against measurements on dense films and bulk glasses of oxides and oxynitrides, this method's mean error, and its root-mean-square error in a change, were: density 1% low and 5% (45 cases); Young's modulus 18% low and 21% (29 cases); index 1% high and 3% (34 cases); dielectric constant κ 3% low and 37% (76 cases); Tauc gap 13% low and 23% (31 cases, and 1 with no value). Over amorphous materials of all sorts, they were 1% high and 2% for 50 bond lengths, and 1% high and 13% for 53 coordination numbers. No formation energy or thermal conductivity was compared. Those cases had ε∞ from VASP's finite field at one k-point, so the index and κ with our DFT code's ε∞ haven't been compared with measurements.", "properties": {"density": {"bar": "met", "least_change_taken_as_resolved": "12%"}, "Young's modulus": {"bar": "missed, with an error in a change of 21% (23% among films), against a bar of 11% and 64% for predicting no change", "least_change_taken_as_resolved": "26%"}, "refractive index": {"bar": "missed, with an error in a change of 4.1% among films, against a bar of 3.5% and 19% for predicting no change", "least_change_taken_as_resolved": "7%"}, "dielectric constant κ": {"bar": "missed, with an error in a change of 37% (45% among films), against a bar of 15% and 90% for predicting no change", "least_change_taken_as_resolved": "57%"}, "mean bond length": {"bar": "missed, with an error in a change of 2.7% among films, against a bar of 2% and 22% for predicting no change", "least_change_taken_as_resolved": "4%"}, "mean coordination number": {"bar": "missed, with an error in a change of 13% (15% among films), against a bar of 10% and 69% for predicting no change", "least_change_taken_as_resolved": "17%"}}}, "atoms_in_the_cell": {"O": 56, "Sn": 11, "Zn": 34}, "density_g_per_cm3": 5.974, "youngs_modulus_gpa": 107.29, "mean_coordination": 4.622, "mean_bond_length_angstrom": 2.012, "formation_energy_ev_per_atom": -1.62, "static_dielectric_constant": 14.022, "refractive_index": 2.137, "bulk_modulus_gpa": 99.205, "shear_modulus_gpa": 40.648, "electronic_dielectric_constant": 4.296, "hse06_gap_between_levels_at_gamma_ev": 2.151, "failures": [], "structure_from_the_learned_potential": {"cubic_cell_side_angstrom": 10.735, "positions_angstrom": {"O": [[5.326, 2.295, 6.189], [7.311, 0.572, 8.747], [2.73, 2.444, 6.982], [2.794, 7.808, 7.299], [10.662, 3.845, 7.332], [4.012, 1.167, 1.188], [1.885, 3.937, 4.415], [8.644, 1.449, 6.134], [2.168, 6.962, 4.591], [4.644, 7.814, 4.47], [0.884, 10.612, 2.088], [1.791, 2.859, 1.84], [9.57, 0.885, 10.612], [8.407, 6.308, 7.281], [10.081, 7.512, 10.584], [9.152, 9.28, 1.822], [8.237, 3.58, 8.47], [2.866, 5.111, 7.125], [0.271, 1.515, 4.532], [3.49, 0.355, 4.032], [2.444, 5.424, 10.106], [1.271, 10.035, 5.698], [5.562, 5.104, 8.324], [6.846, 8.674, 6.757], [6.112, 10.117, 4.043], [4.431, 10.455, 6.901], [5.382, 4.681, 0.314], [5.022, 4.984, 5.681], [10.525, 4.343, 10.281], [7.508, 2.694, 0.285], [9.557, 2.396, 2.174], [0.717, 5.047, 2.392], [6.365, 7.55, 1.59], [4.594, 10.343, 9.598], [1.59, 7.628, 1.692], [7.746, 7.284, 4.417], [5.091, 2.593, 8.941], [10.371, 7.463, 5.063], [6.372, 10.656, 1.318], [8.022, 5.689, 10.088], [10.628, 1.017, 7.936], [1.24, 9.375, 9.955], [9.1, 6.525, 2.176], [4.554, 2.826, 3.358], [3.922, 8.996, 1.724], [9.913, 4.42, 4.466], [6.869, 4.556, 2.987], [9.53, 9.224, 7.532], [7.529, 4.216, 5.581], [6.891, 1.816, 3.558], [4.254, 7.783, 9.968], [7.243, 8.73, 10.12], [0.224, 6.596, 8.099], [9.047, 9.787, 4.881], [1.923, 1.909, 9.938], [3.875, 5.769, 2.454]], "Sn": [[4.342, 3.729, 7.319], [10.285, 0.212, 6.064], [8.205, 7.394, 0.587], [8.657, 7.967, 6.116], [3.21, 7.547, 2.976], [9.578, 5.216, 8.626], [0.34, 3.203, 3.29], [5.432, 9.135, 0.324], [5.095, 0.813, 2.829], [5.978, 3.474, 4.583], [6.685, 4.04, 9.73]], "Zn": [[0.57, 5.923, 4.118], [7.653, 2.986, 2.182], [9.384, 8.219, 3.416], [8.744, 1.708, 8.159], [2.621, 8.316, 0.153], [10.669, 8.343, 8.874], [9.703, 0.433, 1.883], [1.697, 3.842, 0.124], [1.588, 0.12, 3.916], [8.38, 5.491, 3.819], [2.081, 6.3, 8.444], [9.556, 2.837, 0.162], [3.118, 4.043, 2.888], [5.703, 5.641, 1.926], [3.767, 9.147, 8.265], [0.107, 6.079, 0.995], [4.298, 5.858, 10.058], [0.519, 0.401, 9.75], [3.561, 1.114, 5.791], [5.293, 9.282, 5.664], [3.716, 6.505, 5.825], [7.598, 9.428, 8.354], [7.519, 0.683, 10.7], [7.652, 0.415, 4.685], [3.928, 1.437, 10.038], [6.726, 5.546, 6.767], [5.622, 0.903, 7.881], [0.251, 8.955, 1.095], [1.331, 8.142, 5.981], [2.174, 1.041, 1.376], [1.193, 2.464, 8.183], [1.501, 4.071, 6.206], [9.199, 3.375, 5.975], [6.352, 8.242, 3.452]]}}, "structure_relaxed_by_dft": {"cubic_cell_side_angstrom": 10.714, "positions_angstrom": {"O": [[5.315, 2.284, 6.171], [7.3, 0.578, 8.73], [2.718, 2.437, 6.976], [2.797, 7.789, 7.293], [10.64, 3.842, 7.329], [4.0, 1.154, 1.19], [1.896, 3.909, 4.412], [8.624, 1.445, 6.122], [2.154, 6.942, 4.594], [4.626, 7.794, 4.461], [0.87, 10.574, 2.082], [1.786, 2.839, 1.838], [9.574, 0.873, 10.595], [8.384, 6.315, 7.28], [10.056, 7.505, 10.547], [9.114, 9.265, 1.813], [8.222, 3.582, 8.448], [2.856, 5.093, 7.14], [0.269, 1.498, 4.51], [3.485, 0.344, 4.024], [2.45, 5.454, 10.125], [1.279, 10.012, 5.687], [5.544, 5.109, 8.317], [6.824, 8.672, 6.732], [6.09, 10.088, 4.026], [4.402, 10.431, 6.891], [5.358, 4.647, 0.318], [5.0, 4.972, 5.665], [10.516, 4.345, 10.26], [7.512, 2.685, 0.277], [9.539, 2.393, 2.168], [0.715, 5.031, 2.394], [6.346, 7.535, 1.58], [4.602, 10.342, 9.576], [1.566, 7.606, 1.692], [7.725, 7.262, 4.411], [5.095, 2.598, 8.917], [10.344, 7.445, 5.061], [6.363, 10.639, 1.319], [8.001, 5.68, 10.075], [10.616, 1.022, 7.917], [1.271, 9.34, 9.909], [9.085, 6.513, 2.167], [4.556, 2.82, 3.339], [3.899, 8.974, 1.711], [9.894, 4.402, 4.465], [6.857, 4.553, 2.984], [9.511, 9.222, 7.508], [7.513, 4.219, 5.584], [6.889, 1.816, 3.557], [4.262, 7.773, 9.926], [7.229, 8.722, 10.099], [0.227, 6.586, 8.063], [9.035, 9.768, 4.86], [1.934, 1.905, 9.935], [3.856, 5.763, 2.443]], "Sn": [[4.333, 3.719, 7.301], [10.269, 0.213, 6.051], [8.183, 7.385, 0.586], [8.633, 7.957, 6.102], [3.188, 7.535, 2.974], [9.559, 5.218, 8.609], [0.345, 3.192, 3.287], [5.418, 9.125, 0.323], [5.088, 0.812, 2.823], [5.974, 3.466, 4.575], [6.674, 4.029, 9.714]], "Zn": [[0.557, 5.913, 4.113], [7.641, 2.985, 2.171], [9.368, 8.208, 3.406], [8.728, 1.71, 8.142], [2.614, 8.242, 0.147], [10.648, 8.333, 8.842], [9.668, 0.435, 1.898], [1.713, 3.849, 0.142], [1.591, 0.102, 3.896], [8.371, 5.479, 3.813], [2.076, 6.297, 8.444], [9.56, 2.829, 0.163], [3.119, 4.031, 2.878], [5.684, 5.629, 1.92], [3.75, 9.139, 8.265], [0.107, 6.063, 0.986], [4.325, 5.85, 9.998], [0.53, 0.379, 9.708], [3.523, 1.102, 5.787], [5.256, 9.269, 5.647], [3.699, 6.49, 5.821], [7.574, 9.412, 8.336], [7.523, 0.668, 10.68], [7.633, 0.407, 4.674], [3.952, 1.457, 10.032], [6.703, 5.557, 6.756], [5.612, 0.891, 7.859], [0.24, 8.942, 1.08], [1.325, 8.119, 5.987], [2.152, 1.025, 1.34], [1.192, 2.476, 8.189], [1.491, 4.078, 6.194], [9.179, 3.367, 5.973], [6.334, 8.208, 3.45]]}}, "run_times": ["r²SCAN response to a field in our DFT code, 4 runs (101 to 103 atoms): 28 to 36 s each on one H100."]}